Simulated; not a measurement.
{"formula": "HgAu2F8", "space_group": "P4/mcc", "property": "Seebeck coefficient against doping and temperature", "of": {"carriers": "electrons"}, "method": {"name": "Boltzmann equation at a constant relaxation time, on HSE06's bands with spin–orbit coupling, as our own script fitted them to its levels and r²SCAN's", "program": "The DFT code and BoltzTraP2 26.3.1", "known_error": "In our only tests with gaps over 1 eV in r²SCAN, on three oxides and TiCoSb, whose gaps reach 2.2 eV, it fell short of all 14 measured coefficients, typically by a third. Our checks add no k-points between the lines that a note describes, so a value can occasionally be off by several times what they show, above all where many bands cross near an edge, as in a supercell."}, "notes": ["Each mass is that of one parabolic band with as many electrons and the same conductivity or Seebeck coefficient.", "The values without an axis are for grains of all orientations side by side.", "While one sign of carrier conducts, the coefficient depends on how the relaxation time changes with energy, and not on its length. The second set of values has scattering in proportion to the density of states, which in doped crystals missed measurements by more, nearly always falling short, and sometimes had the wrong sign.", "The highest power factor is sought among the dopings of 10¹⁷ to 10²¹ per cm³ that give the coefficient the carriers' own sign, and leave the Fermi level within 0.5 eV of the gap.", "Doping only moves the Fermi level in the static crystal's bands, which is crude at 10²¹ per cm³. Phonon drag and polarons are left out, and whether the crystal can be so doped or so heated isn't calculated.", "The remaining notes are on the crystal's structure and ground state.", "In our tests on compounds of Rh, Ir, Pd, Pt or Au with oxygen or a halogen, the gap in r²SCAN was typically 30 to 50% narrower than HSE06's, which may itself be too wide.", "With spin–orbit coupling a gap in r²SCAN is usually too narrow, so it needn't be nearer the real one than the gap without."], "caution": "The crystal's structure or ground state is in some doubt; see the notes after the results.", "values": {"net_doping_per_cm3": [1e+18, 1e+19, 1e+20, 1e+21], "seebeck_coefficient_microvolt_per_K": {"300 K": [-523, -326, -146, null], "600 K": [-615, -417, -226, -74], "900 K": [-667, -469, -274, -102]}, "seebeck_coefficient_with_scattering_by_density_of_states_microvolt_per_K": {"300 K": [-475, -280, null, null], "600 K": [-561, -364, -174, null], "900 K": [-610, -412, -218, -49]}, "seebeck_coefficient_by_axis_microvolt_per_K": {"a": {"300 K": [-523, -326, -146, -36], "600 K": [-612, -415, -223, -65], "900 K": [-660, -462, -266, -86]}, "c": {"300 K": [-523, null, null, null], "600 K": [-617, -419, -228, null], "900 K": [-673, -475, -281, null]}}, "conductivity_over_relaxation_time_1e18_per_ohm_m_s": {"300 K": [0.023, 0.23, 2.3, null], "600 K": [0.022, 0.21, 2.1, 17], "900 K": [0.02, 0.19, 1.9, 16]}, "conductivity_over_relaxation_time_by_axis_1e18_per_ohm_m_s": {"a": {"300 K": [0.016, 0.16, 1.6, 13], "600 K": [0.015, 0.15, 1.5, 12], "900 K": [0.013, 0.13, 1.3, 10]}, "c": {"300 K": [0.037, null, 3.6, null], "600 K": [0.034, 0.34, 3.4, null], "900 K": [0.032, 0.32, 3.1, null]}}, "fermi_level_above_the_conduction_band_bottom_eV": {"300 K": [-0.09, -0.03, 0.05, 0.25], "600 K": [-0.24, -0.12, 0.01, 0.24], "900 K": [-0.42, -0.24, -0.05, 0.22]}, "conductivity_mass_in_electron_masses": {"300 K": [1.2, 1.2, 1.3, null], "600 K": [1.3, 1.3, 1.3, 1.6], "900 K": [1.4, 1.4, 1.5, 1.8]}, "seebeck_mass_in_electron_masses": {"300 K": [1.3, 1.3, 1.3, null], "600 K": [1.3, 1.3, 1.3, 1.3], "900 K": [1.3, 1.3, 1.3, 1.2]}, "highest_power_factor_over_relaxation_time_1e10_W_per_m_K2_s": {"300 K": null, "600 K": 13, "900 K": 20}, "doping_at_that_power_factor_per_cm3": {"300 K": null, "600 K": 3e+20, "900 K": 4e+20}, "seebeck_coefficient_at_that_power_factor_microvolt_per_K": {"300 K": null, "600 K": -144, "900 K": -160}, "gap_of_these_bands_eV": 3.5}, "structure": {"cell": {"a": 5.786, "c": 10.452}, "sites": [["Hg", "2a", 0, 0, 0.25], ["Au", "4e", 0, 0.5, 0], ["F", "16n", 0.152, 0.3131, 0.1286]], "relaxed_in": "r²SCAN", "starting_structure": "a measured one from the Crystallography Open Database"}, "ground_state": {"method": "r²SCAN", "program": "dft", "energy_above_hull_meV_per_atom": 0, "magnetic_order": "none"}, "notes_on_the_results": {"notes": ["The bands are r²SCAN's, corrected by a fit to HSE06's own levels at 36 k-points. Near the edges the fit misses a point that is left out of it by about 2 meV, on average.", "The bands have a gap of 3.50 eV, against a gap of 1.97 eV in r²SCAN with spin–orbit coupling.", "Within 0.3 eV of their bottom, the conduction bands have minima at M (one valley). Valleys with a barrier of under 15 meV between them count as one. Where two bands cross, the interpolation can make the crossing look like a valley.", "The sums count the calculated bands' states within 1.2 eV of the band edges, with BoltzTraP2's limit on the Fermi function's argument (fd._FD_XMAX) set to 60. For the second set, our script finds the mean squared velocity at each energy in bins of 0.005 meV, on up to eight randomly shifted k-meshes.", "BoltzTraP2 interpolated the bands from 279 k-points that symmetry leaves distinct, and misses further points near the edges by about 1 meV. The crystal's lattice planes lie up to 10.5 Å apart, so each k-point near a band edge was put on a line of 16 across the zone, at right angles to those planes. As a check, the sums were repeated with lines of half as many, and with a Fourier series that is smoother from one line to the next, each time with other random shifts. That changes the given tables of Seebeck coefficients and conductivities by 5% or less, with a coefficient's size taken as at least 86 μV/K and at most 500. Any that it changes by over 5%, or doesn't give, is null, as is an axis's coefficient wherever its conductivity is. So is any mass or power factor that rests on one, or itself changes by over 10%, or whose best doping isn't settled.", "The remaining notes are on the crystal's structure and ground state.", "Learned potentials relaxed some other structures of this formula and put them higher, and DFT didn't calculate them, so one may still be lower."]}, "run_times": {"this_property": ["r²SCAN+SOC single point with band energies, 4 runs (22 atoms, 36 k-points): from 26 s (bands at 6 k-points) to 66 s (bands at 39 k-points) on 16 vCPUs (Intel Xeon), summing to 3.1 min.", "Gaussian-process model of a hybrid's correction to the bands, 3 runs: 1 to 2 s each on 4 vCPUs (AMD EPYC), summing to 4 s.", "HSE06+SOC single point with band energies, 5 runs (22 atoms, 18 k-points, bands at 6 k-points, light settings): 96 s to 2.7 min each on 32 vCPUs (Intel Xeon), summing to 10 min.", "r²SCAN+SOC single point with band energies, 4 runs (22 atoms, 36 k-points): from 45 s to 2.4 min (both of those: bands at 55 k-points) on 16 vCPUs (Intel Xeon), summing to 6.2 min.", "BoltzTraP2, band interpolation and Boltzmann transport, 3 runs (22 atoms, 17 bands): from 25 s (155 irreducible k-points) to 29 s (279 irreducible k-points) on 4 vCPUs (AMD EPYC), summing to 81 s.", "BoltzTraP2, band interpolation and search for valleys (22 atoms, 17 bands, 64 irreducible k-points): 3 s on 4 vCPUs (AMD EPYC).", "Together these used 8.1 vCPU-hours."]}}